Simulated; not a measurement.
{"formula": "Si", "space_group": "Fd-3m", "property": "a dopant's or impurity's charge states, levels and formation energy", "of": {"defect": "Bi on Si's site"}, "series": ["Guests on Si's site in Si (Fd-3m)", "Bi on Si's site in different crystals"], "results": {"r²SCAN": {"method": {"name": "r²SCAN supercell at one k-point, searched from several starting structures in PBEsol, corrected for its size, and set against HSE06's band edges, with the energies of the states that are stable or nearly so from a larger supercell of 128 atoms at four k-points", "program": "VASP 6.6.1 for the supercells and the alignment of the band edges, and our DFT code for the host's permittivities, gap in HSE06 and competing phases, with our own scripts for the search, the relaxations and the size correction", "known_error": "As it's run here, 16 levels of single donors were 0.12 eV from measured ones on average, or 39% of their mean depth. It gave no value for 4 more, which may be the harder ones. The tests of the method as it's run here weren't blind: the calculation, and our rules for which values count, were refined after results on those cases had been seen, though nothing was fitted to them. With earlier builds and no larger supercell, a blind test missed our pass mark on 20 donors, whose depths were 0.15 eV from measured ones on average (75% of the mean depth). Formation energies were checked only for 8 interstitial 3d metals in Si, and were 0.43 eV (16%) from measured ones on average, and mostly too low.", "formation_energies": "They are VASP's, all lowered by 0.06 eV, which is our DFT code's difference from it on single points at a charge of +1, each with its own elements. That is because VASP's PAW files here are lighter."}, "values": {"host_band_gap_in_HSE06_eV": 1.14, "stable_charges": [1, 0], "further_charges_may_be_stable": true, "transition_levels": [{"charges": "+1/0", "rests_on": "a hydrogen-like model with r²SCAN's band mass", "above_valence_band_eV": 1.11, "below_conduction_band_eV": 0.03, "kind": "shallow donor"}], "formation_energy_with_fermi_level_at_valence_band_top_eV": {"+1": 0.85, "0": 1.97}, "formation_energy_with_fermi_level_in_mid_gap_eV": 1.42, "growth_for_these_energies": {"favours_the_defect": "most", "chemical_potentials_from_elements_at_0_K_eV": {"Bi": 0.0, "Si": 0.0}, "in_equilibrium_with": ["elemental Bi"]}}, "bader_charges": {"method": "Bader's partition of r²SCAN's density in our DFT code, on VASP's structures and spins, in units of e. They are usually much smaller than formal charges.", "doubt": "For this defect, or for many in silicon, our DFT code warned of the partition, or left some electrons in basins without a nucleus. So all these charges may be far off.", "by_the_cell's_charge": {"+1": {"guest": -0.23, "atom_that_it_replaces": 0.0, "nearest_neighbours": [{"element": "Si", "count": 4, "mean_charge": -0.17, "in_the_perfect_crystal": 0.0}]}}}, "second_code": {"method": "Our DFT code repeated the stable states in r²SCAN as single points on VASP's structures and spins, with its own PAW files and its own energies of the elements. It then searched each for a lower electronic state, with the spin free and the atoms held. The structures, the band edges, any change in a larger supercell and any hydrogen-like estimate are taken from the first calculation, so those aren't checked.", "formation_energy_from_the_elements_in_mid_gap": {"VASP_eV": 1.48, "dft_eV": 1.43, "difference_as_percent": -4.0}, "search_by_charge": {"+1": "It found no state more than 0.05 eV lower."}}}, "HSE06": {"method": {"name": "HSE06 supercell at one k-point, with the atoms relaxed from where r²SCAN left them after a search in PBEsol, and corrected for its size, with r²SCAN's changes of energy in a larger supercell of 128 atoms at four k-points", "program": "Our DFT code, after the semilocal runs in VASP 6.6.1, with our own scripts for the search, the relaxations and the size correction", "known_error": "As it's run here, 19 levels of single donors were 0.10 eV from measured ones on average, or 32% of their mean depth. It gave no value for 1 more, which may be the harder ones. The tests of the method as it's run here weren't blind: the calculation, and our rules for which values count, were refined after results on those cases had been seen, though nothing was fitted to them. With an earlier build of VASP, no larger supercell and the atoms held, a blind test missed our pass mark on 20 donors, whose depths were 0.13 eV from measured ones on average (59% of the mean depth)."}, "values": {"host_band_gap_eV": 1.14, "stable_charges": [1, 0], "further_charges_may_be_stable": true, "transition_levels": [{"charges": "+1/0", "rests_on": "a hydrogen-like model with r²SCAN's band mass", "above_valence_band_eV": 1.11, "below_conduction_band_eV": 0.03, "kind": "shallow donor"}]}}, "DD-RSH-CAM": {"method": {"name": "DD-RSH-CAM supercell at one k-point, with the atoms relaxed from where r²SCAN left them after a search in PBEsol, and corrected for its size, with r²SCAN's changes of energy in a larger supercell of 128 atoms at four k-points", "program": "Our DFT code, after the semilocal runs in VASP 6.6.1, with our own scripts for the search, the relaxations and the size correction", "known_error": "As it's run here, 20 levels of single donors were 0.15 eV from measured ones on average, or 50% of their mean depth, and mostly too deep. The tests of the method as it's run here weren't blind: the calculation, and our rules for which values count, were refined after results on those cases had been seen, though nothing was fitted to them. With an earlier build of VASP, no larger supercell and the atoms held, a blind test missed our pass mark on 17 donors, whose depths were 0.19 eV from measured ones on average (79% of the mean depth)."}, "values": {"host_band_gap_eV": 1.09, "stable_charges": [1, 0], "further_charges_may_be_stable": true, "transition_levels": [{"charges": "+1/0", "above_valence_band_eV": 1.02, "below_conduction_band_eV": 0.06, "doubt": "One of its states may have a widely spread carrier, so it is less sure"}]}}}, "agreement": "The functionals r²SCAN, HSE06 and DD-RSH-CAM agree that this defect can turn positive (a donor level), and that it is stable at a charge of +1 and 0. A level counts here however deep it is, and needn't dope the crystal. Further charges may be stable in each. The one level that can be compared is (+1/0): r²SCAN, HSE06 and DD-RSH-CAM put it 97%, 97% and 94% of the way up their gaps, and differ by 3% of the gap. In r²SCAN and HSE06 it is taken as shallow, with a hydrogen-like model's depth. These results aren't independent: the hybrids start from r²SCAN's structures and spins, or from each other's, and try no other charge, and r²SCAN takes HSE06's band edges.", "formation_energy_from_the_elements_in_mid_gap": {"about": "The guest comes from its element at 0 K, and any atom that it replaces returns to its own, so no compound limits their chemical potentials. The Fermi level is in the middle of HSE06's gap, and each method has its own lowest charge there. The elements have r²SCAN's structures and magnetic orders in each method, but for weak moments and moves worth under 0.05 eV, and any change that r²SCAN found in a larger supercell is added in each. Unless it's noted otherwise, the r²SCAN and rev-vdW-DF2 values are VASP's, shifted by our DFT code's difference from it on single points in r²SCAN. The HSE06 value comes from the same code and supercells as its levels, with no dispersion forces. The rev-vdW-DF2 value comes from single points in VASP on r²SCAN's structures and spins, at each charge within 0.5 eV of the lowest in r²SCAN. HSE06's and rev-vdW-DF2's formation energies haven't been checked against measurements.", "r²SCAN": {"program": "VASP, shifted towards our DFT code", "charge": 1, "energy_eV": 1.43}, "HSE06": {"program": "our DFT code", "charge": 1, "energy_eV": 1.37, "by_charge_with_fermi_level_at_valence_band_top_eV": {"+1": 0.8}}, "rev-vdW-DF2": {"program": "VASP, shifted towards our DFT code", "charge": 1, "energy_eV": 1.52}, "agreement": {"on_the_sign": "they agree", "spread_eV": 0.15, "spread_as_percent_of_the_mean_size": 10}}, "explaining_quantities": {"about": "These are for the first supercell, and the charges that came out stable, except those whose energy is only an estimate. Each functional relaxes from the last one's structure, and stops once it's predicted to gain under 8 meV more (16 in r²SCAN, after its first step), so distances may be a few hundredths of an Å off its own minimum, or still the last one's. One k-point can split bonds that should be equal, by as much as 6% for a soft centre in a narrow gap, and so a splitting of that size doesn't show a real distortion. A guest's move off its site may be false too. Orbitals are Kohn–Sham ones at the supercell's one k-point, which misses the band edges, and count from that functional's own valence-band top with no correction for the cell's charge, so they aren't transition levels. The nearest atoms needn't all be bonded.", "host_band_edges_on_r²SCAN's_structure_with_the_mean_potentials_aligned": {"r²SCAN": {"valence_band_top_eV": 0.0, "conduction_band_bottom_eV": 0.79}, "HSE06": {"valence_band_top_eV": -0.26, "conduction_band_bottom_eV": 0.88}}, "host_static_permittivity_in_r²SCAN_principal_values": [11.7, 11.7, 11.7], "r²SCAN": {"moments_and_shares": "within VASP's atomic spheres", "nearest_atoms_of_the_replaced_atom_Å": {"Si": [2.35, 2.35, 2.36, 2.36]}, "by_charge": {"+1": {"no_atom_moved_in_this_functional": true, "nearest_atoms_Å": {"Si": [2.61, 2.61, 2.62, 2.62]}, "guest_off_its_site_Å": 0.06, "largest_move_of_a_host_atom_Å": 0.3, "the_cell's_moment_μB": 0, "highest_filled_orbital": {"eV": -0.21, "percent_on_the_guest": 6}, "lowest_empty_orbital": {"eV": 1.05, "percent_on_the_guest": 10}}}}, "HSE06": {"moments_and_shares": "Hirshfeld's and Voronoi's, in our DFT code", "nearest_atoms_of_the_replaced_atom_Å": {"Si": [2.35, 2.35, 2.36, 2.36]}, "by_charge": {"+1": {"nearest_atoms_Å": {"Si": [2.58, 2.58, 2.59, 2.59]}, "guest_off_its_site_Å": 0.05, "largest_move_of_a_host_atom_Å": 0.27, "the_cell's_moment_μB": 0, "highest_filled_orbital": {"eV": -0.28, "percent_on_the_guest": 2}, "lowest_empty_orbital": {"eV": 1.45, "percent_on_the_guest": 3}}}}, "DD-RSH-CAM": {"moments_and_shares": "Hirshfeld's and Voronoi's, in our DFT code", "nearest_atoms_of_the_replaced_atom_Å": {"Si": [2.35, 2.35, 2.36, 2.36]}, "by_charge": {"+1": {"nearest_atoms_Å": {"Si": [2.59, 2.59, 2.6, 2.6]}, "guest_off_its_site_Å": 0.05, "largest_move_of_a_host_atom_Å": 0.28, "the_cell's_moment_μB": 0, "highest_filled_orbital": {"eV": -0.26, "percent_on_the_guest": 2}, "lowest_empty_orbital": {"eV": 1.39, "percent_on_the_guest": 3}}, "0": {"nearest_atoms_Å": {"Si": [2.6, 2.6, 2.62, 2.62]}, "guest_off_its_site_Å": 0.05, "largest_move_of_a_host_atom_Å": 0.3, "the_cell's_moment_μB": 1, "moment_on_the_guest_μB": 0.03, "highest_filled_orbital": {"eV": 1.02, "percent_on_the_guest": 3}, "lowest_empty_orbital": {"eV": 1.42, "percent_on_the_guest": 2}}}}}, "structure": {"host": {"relaxed_in": "r²SCAN", "relaxed_by": "our DFT code", "origin_choice": 2, "cell": {"a": 5.444}, "sites": [["Si", "8a", 0.125, 0.125, 0.125]], "starting_structure": "a measured one from the Crystallography Open Database"}, "defect_in_r²SCAN": {"supercell_vectors_Å": [[8.167, -8.167, 0.0], [8.167, 0.0, 8.167], [0.0, -8.167, 8.167]], "the_16_nearest_atoms_from_the_guest_by_charge_Å": {"+1": [["Si", -1.49, 1.47, 1.56], ["Si", 1.47, -1.49, 1.56], ["Si", -1.54, -1.54, -1.45], ["Si", 1.54, 1.54, -1.46], ["Si", -0.02, 2.75, -2.7], ["Si", 2.76, -0.02, -2.7], ["Si", 0.0, -2.77, -2.69], ["Si", -2.77, 0.01, -2.69], ["Si", 2.74, -2.75, 0.06], ["Si", -2.75, 2.74, 0.06], ["Si", 2.76, 2.76, 0.1], ["Si", -2.77, -2.77, 0.1], ["Si", 0.02, 2.74, 2.81], ["Si", 2.74, 0.02, 2.81], ["Si", -0.04, -2.75, 2.81], ["Si", -2.76, -0.04, 2.81]]}}}, "notes": {"on all the methods": ["Charges from +1 to −1 were calculated, in a supercell of 54 atoms whose images lie 11.5 Å apart. There, at one mean-value k-point, away from Γ, VASP relaxed 18 defect structures with PBEsol, and then, with r²SCAN, the best at each charge that the defect held. A relaxation stops, often at its first step in the second functional, once it is predicted to gain under 4 meV more in the first or 8 meV in the second (16 after its first step), and that gain is counted. One that runs out of steps may have up to 50 meV left. The size correction (after Kumagai and Oba) uses a static permittivity of 11.7. Of the structures in PBEsol, 8 began from random distortions, at charges of +1 and 0. Where PBEsol left other forms near the best there, the lowest few were relaxed in r²SCAN too. That stage found no clearly lower state that is counted.", "Spin–orbit coupling is left out, and could move a level in the 6p shell of Bi by half an eV or more, though hardly one in its 6s shell. At a charge of −1 the extra electrons spread widely from each of the search's usual starting structures that settled in PBEsol, whose conduction band lies too low. So four distorted starting structures were relaxed again at a k-point where that band lies 0.28 eV higher. None gave a settled structure with those electrons localised in the gap. A DX centre isn't ruled out.", "Only the nearest neighbours are listed, so longer bonds may be left out.", "Every value leaves out spin–orbit coupling, which in r²SCAN narrows the host's gap by 0.02 eV (2%).", "The host was relaxed with its symmetry kept. On a coarser k-mesh that both codes took, VASP's gap with the supercell's PAW files differs from our DFT code's in HSE06 by +0.010 eV (+0.9%), and in DD-RSH-CAM by +0.034 eV (+3.1%).", "DD-RSH-CAM's share of exact exchange comes from the electronic permittivity in r²SCAN, and wasn't made self-consistent. Fitted to the screening in the random-phase approximation on r²SCAN's bands, its inverse range is 1.23 Å⁻¹.", "The search can still miss a lower structure. In 91 settled defects of a random sample, twelve further random starting structures at each charge that they held lowered the least energy at some Fermi level by over 0.1 eV in 11, in r²SCAN's first supercell. The median of those falls was 0.4 eV (17% of the gap), and the largest 1.9 eV. Counting unstable charges too, 27 of 424 states fell by over 0.1 eV. This record's values include no such further random structures.", "To scale any error here, 0.1 eV is 8.8% of this crystal's gap in HSE06. The tests and other runs of ours that the methods' notes cite mostly used earlier builds of the programs."], "on r²SCAN": ["Aligned by the mean electrostatic potential, HSE06's valence-band top lies 0.26 eV below r²SCAN's, and its conduction-band bottom 0.09 eV above r²SCAN's, whose gap is 0.79 eV with the supercell's settings. Unless it is said below, a deep level stays put while those edges move, so its depth changes by that edge's shift.", "With r²SCAN, VASP also relaxed the states that are stable or nearly so in a larger supercell, of 128 atoms whose images lie 15.4 Å apart, and corrected them likewise. That changed their energies by −0.06 eV at +1 and −0.11 eV at 0. In that cell they and the perfect crystal were last relaxed with four k-points in place of one, which by itself changed their energies by up to 0.01 eV, except that a state with a trapped or a widely spread carrier kept one, and takes that change from a state without it. The results include those changes, while the structures are the first cell's. Any other charge takes the change of the nearest one that was repeated. Counting from the valence-band top, the first cell alone gave (+1/0) shallow, about 0.027 eV from the conduction-band bottom by a hydrogen-like model.", "The level (+1/0) is shallow: no deeper state of its electron was found by a search that began in PBEsol, and a hydrogen-like model with a calculated band mass of 0.28 free-electron masses binds it by roughly 0.027 eV.", "At a charge of +1, it has 4 Si at 2.61 Å, where Si had 4 Si at 2.36 Å.", "With the Fermi level at the valence-band top, the formation energy is 3.56 eV at a charge of −1. By these runs that charge is never stable, and in a larger cell the defect may not keep it.", "The chemical potentials rest on energies at 0 K in r²SCAN, by our DFT code, of the elements, the host and any competing phases, each relaxed within its symmetry and searched for lower magnetic states in small cells. Those phases were picked from lists of known and predicted crystals by earlier calculations and learned potentials' estimates, so one may have been missed. Unmeasured cells that seem to be only the host with a little of the guest weren't counted."], "on HSE06": ["Our DFT code then relaxed the perfect cell and three of the defect's structures in HSE06, on the same lattice. The perfect cell's atoms hardly moved. The valence-band top is the perfect cell's highest level, moved by HSE06's step from its k-point to the true top, and the gap of 1.1 eV is HSE06's by our DFT code.", "At each structure's end our DFT code searched for a lower electronic state, with the net spin free. The atoms were held in that search, so it can miss a state that is lower only once they have moved. For the states that count it found none more than 0.03 eV lower.", "With r²SCAN, VASP also relaxed the states that are stable or nearly so in a larger supercell, of 128 atoms whose images lie 15.4 Å apart, and corrected them likewise. That changed their energies by −0.06 eV at +1 and −0.11 eV at 0. In that cell they and the perfect crystal were last relaxed with four k-points in place of one, which by itself changed their energies by up to 0.01 eV, except that a state with a trapped or a widely spread carrier kept one, and takes that change from a state without it. HSE06 wasn't run in that cell, and its energies at those charges are given the same changes. Any other charge takes the change of the nearest one that was repeated.", "As the Fermi level rises through the gap, the defect's charge goes from +1 to 0. (+1/0) is shallow: no deeper state of its electron was found, and a hydrogen-like model with a calculated band mass of 0.28 free-electron masses binds it by roughly 0.027 eV. No negative state was found to be stable in the gap (though the crossing (+1/−1) lies only 0.15 eV inside the conduction band).", "Counting from the valence-band top, the study from r²SCAN's energies, in the same gap, has (+1/0) shallow, about 0.027 eV from the conduction-band bottom by a hydrogen-like model.", "At a charge of +1, it has 4 Si at 2.58 Å, where Si had 4 Si at 2.36 Å.", "The defect's own relaxation in HSE06 gained 0.01 eV at +1, 0.01 eV at 0 and 0.01 eV at −1.", "A shallow level's depth isn't the hybrid's own, since the model takes the mass and permittivity that the study in r²SCAN used."], "on DD-RSH-CAM": ["Our DFT code then relaxed the perfect cell and three of the defect's structures in DD-RSH-CAM, on the same lattice. The perfect cell's atoms hardly moved. The valence-band top is the perfect cell's highest level, moved by DD-RSH-CAM's step from its k-point to the true top, and the gap of 1.1 eV is DD-RSH-CAM's by our DFT code. DD-RSH-CAM's share of exact exchange falls from 100% at short range to 8% at long range, which is the inverse of the crystal's electronic permittivity, and is half way between at 0.4 Å.", "A carrier is widely spread in the hybrid. Such an electron's level is less sure.", "At each structure's end our DFT code searched for a lower electronic state, with the net spin free. The atoms were held in that search, so it can miss a state that is lower only once they have moved. For the states that count it found none more than 0.03 eV lower.", "With r²SCAN, VASP also relaxed the states that are stable or nearly so in a larger supercell, of 128 atoms whose images lie 15.4 Å apart, and corrected them likewise. That changed their energies by −0.06 eV at +1 and −0.11 eV at 0. In that cell they and the perfect crystal were last relaxed with four k-points in place of one, which by itself changed their energies by up to 0.01 eV, except that a state with a trapped or a widely spread carrier kept one, and takes that change from a state without it. DD-RSH-CAM wasn't run in that cell, and its energies at those charges are given the same changes. Any other charge takes the change of the nearest one that was repeated.", "As the Fermi level rises through the gap, the defect's charge goes from +1 to 0. (+1/0) lies 1.02 eV above the valence-band top and 0.06 eV below the conduction-band bottom. No negative state was found to be stable in the gap.", "Counting from the valence-band top, the study from r²SCAN's energies, in HSE06's gap of 1.1 eV, has (+1/0) shallow, about 0.027 eV from the conduction-band bottom by a hydrogen-like model.", "At a charge of +1, it has 4 Si at 2.59 Å, where Si had 4 Si at 2.36 Å. At a charge of 0, with one unpaired electron, it has 4 Si at 2.61 Å, where Si had 4 Si at 2.36 Å.", "In DD-RSH-CAM some of the charge is in a band at a charge of −1, so that state is left out.", "The defect's own relaxation in DD-RSH-CAM gained 0.00 eV at +1 and 0.00 eV at 0. At a charge of 0 a carrier has a wide orbital, which in so small a cell gains up to 0.16 eV too much by exchange with itself, so it may be bound that much less."]}, "run_times": ["HSE06 single point, with a search for lower states, in our DFT code (54 atoms): 11 s on one H100.", "HSE06 relaxation, with a search for lower states, in our DFT code, 2 runs (54 atoms): 17 s each on one H200.", "HSE06 band edges of the host in our DFT code (2 atoms): 4 s on 16 vCPUs (AMD EPYC).", "HSE06 relaxation, with a search for lower states, in our DFT code, 2 runs (54 atoms): 10 to 11 s each on one H100.", "DD-RSH-CAM single point, with a search for lower states, in our DFT code (54 atoms): 16 s on one H100.", "DD-RSH-CAM relaxation, with a search for lower states, in our DFT code (54 atoms): 11 s on one H100.", "DD-RSH-CAM band edges of the host in our DFT code (2 atoms): 5 s on 16 vCPUs (AMD EPYC).", "DD-RSH-CAM relaxation, with a search for lower states, in our DFT code, 3 runs (54 atoms): 16 to 18 s each on one H200.", "HSE06 single point of a reference in our DFT code, 2 runs (2 atoms): 7 to 16 s each on 8 vCPUs (AMD EPYC).", "r²SCAN single point, with a search for lower states, in our DFT code, 2 runs (54 atoms): 31 to 35 s each on 8 vCPUs (AMD EPYC).", "r²SCAN single point of a reference in our DFT code, 2 runs (2 atoms): 2 to 4 s each on 8 vCPUs (AMD EPYC)."]}